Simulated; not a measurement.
{"formula": "AgB3O5", "space_group": "Pna2_1", "property": "band gap", "method": {"name": "HSE06, without phonons or spin–orbit coupling, but for the values that name the coupling", "program": "dft"}, "notes": ["HSE06's band edges were sought on its k-mesh, at points where the ground state's bands lie at or near their edges, and where its own levels pointed to a narrower gap. So a place that symmetry doesn't fix is usually taken from those bands, and is only rough.", "Coordinates of k are in the reciprocal axes of the conventional cell."], "structure": {"cell": {"a": 10.349, "b": 8.317, "c": 3.874}, "sites": [["Ag", "4a", 0.0776, 0.0877, 0], ["B", "4a", 0.028, 0.3981, 0.4226], ["B", "4a", 0.1636, 0.7447, 0.1554], ["B", "4a", 0.1861, 0.4584, 0.9647], ["O", "4a", 0.035, 0.7448, 0.0617], ["O", "4a", 0.0727, 0.5072, 0.7214], ["O", "4a", 0.1324, 0.3518, 0.2137], ["O", "4a", 0.2058, 0.8882, 0.2849], ["O", "4a", 0.2352, 0.6095, 0.1166]], "relaxed_in": "r²SCAN", "starting_structure": "a calculated one from the Materials Project"}, "values": {"band_gap_eV": 4.01, "gap_type": "indirect", "valence_top_at": "near k = (0.5, 0.38, 0.45)", "conduction_bottom_at": "Γ", "least_direct_gap_eV": 4.1, "least_direct_gap_at": "Γ", "band_gap_with_spin_orbit_eV": 3.96}, "ground_state": {"method": "r²SCAN", "program": "dft", "energy_above_hull_meV_per_atom": 7, "band_gap_eV": 2.71, "magnetic_order": "none"}, "notes_on_the_results": {"notes": ["The gap with spin–orbit coupling is HSE06's, less the 0.05 eV that the coupling takes from the gap in r²SCAN on this structure.", "The remaining notes are on the crystal's structure and ground state.", "The crystal lies 7 meV per atom above another structure of this formula, one built by analogy with a form of LiB₃O₅, in space group Pna2_1 too but 11% larger in volume."], "on_the_method": {"known_error": "In our tests on crystals other than halides to which it gave 4 to 6 eV, HSE06 missed 14 measured band gaps by 0.4 eV on average, nearly always too narrow, and 28 edges of absorption by as much, either way."}}, "run_times": {"this_property": ["HSE06 single point with band energies (36 atoms, 32 k-points, bands at 1 k-point): 70 s on 16 vCPUs (AMD EPYC).", "r²SCAN+SOC single point with band energies (36 atoms, 36 k-points, with a search for the band edges over many further k-points): 1.7 min on 16 vCPUs (AMD EPYC).", "Together these used 45 vCPU-minutes.", "Of these, the runs added for a study of the band edges with spin–orbit coupling (methods run: r²SCAN+SOC) used 27 vCPU-minutes.", "A calculation may also rest on runs that weren't added for it."]}}